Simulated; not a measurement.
{"formula": "Gd2ZnGa3", "space_group": "Cm", "property": "Bader charges", "method": {"name": "r²SCAN, with Bader's analysis of the density", "program": "our DFT code", "known_error": "In our tests on over 100 crystals, our DFT code's and VASP's mean charges of an element differed by 0.01 e in the median, and by about 0.3 e at most, in perchlorates, where our DFT code's match a calculation with all the electrons."}, "notes": ["A Bader charge is not an oxidation state: in a salt it's usually smaller, and in an alloy it also counts how the atoms share the space.", "Our own script averages the atoms' charges, and gives any maximum of the density on a bond between two like atoms of a non-metal or metalloid to those atoms.", "Electrons between the atoms, as in an electride, count as an atom's unless the density has a maximum there.", "The remaining notes are on the crystal's structure and ground state.", "r²SCAN can choose the wrong magnetic order in a metal."], "structure": {"cell": {"a": 10.523, "b": 4.371, "c": 7.265, "beta": 133.5}, "sites": [["Gd", "2a", 0, 0, 0], ["Gd", "2a", 0.0827, 0, 0.5836], ["Zn", "2a", 0.3746, 0, 0.1801], ["Ga", "2a", 0.3792, 0, 0.5795], ["Ga", "2a", 0.6998, 0, 0.4039], ["Ga", "2a", 0.7066, 0, 1.0049]], "relaxed_in": "r²SCAN", "starting_structure": "a calculated one, made by putting other elements into a structure from the Materials Project or the Crystallography Open Database and relaxing it with the learned potential PET-OMat"}, "values": {"mean_charges_e": {"Gd": 1.36, "Zn": -0.49, "Ga": -0.74}, "mean_basin_volumes_Å3": {"Gd": 19.1, "Zn": 18.6, "Ga": 21.5}}, "ground_state": {"method": "r²SCAN", "program": "our DFT code", "energy_above_hull_meV_per_atom": 16, "magnetic_order": "ferromagnetic"}, "run_times": {"this_property": ["Our DFT code, r²SCAN single point with Bader charges (6 atoms, 768 k-points, spin-polarised): 96 s on 16 vCPUs (Intel Xeon)."]}}